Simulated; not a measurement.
{"formula": "BaCu6Te6S", "space_group": "P2", "property": "electric field gradients and quadrupole couplings", "method": {"name": "r²SCAN", "program": "dft", "known_error": "In our tests on 74 crystals, 83 quadrupole couplings of various elements lay typically 10% from the measured ones, and within 25% four times in five, though small ones can be far off."}, "notes": ["The gradients are for atoms at rest. Vzz is the tensor's principal value of largest size. A coupling is the size of eQVzz/h, for the isotope's tabulated quadrupole moment Q (Stone, IAEA, INDC(NDS)-0833, 2021). A site's number counts its element's sites in the structure's order.", "Spin–orbit coupling is left out, which can move the gradients at and beside Te. In our tests it moved some heavy elements' by next to nothing, and Bi's in Bi₂Se₃ by over half.", "The remaining notes are on the crystal's structure and ground state.", "r²SCAN puts Cu's and Ag's filled d levels too high, so such a compound's gap is typically 0.6 to 1.1 eV too narrow, and can close."], "caution": "Some of these results are doubtful; see the notes after them.", "structure": {"cell": {"a": 6.897, "b": 6.919, "c": 6.986, "beta": 90.81}, "sites": [["Ba", "1a", 0, 0, 0], ["Cu", "2e", 0.2928, 0.3095, 0.6936], ["Cu", "2e", 0.315, 0.3144, 0.3132], ["Cu", "2e", 0.3113, 0.6949, 0.6967], ["Te", "1c", 0.5, 0.206, 0], ["Te", "1c", 0.5, 0.798, 0], ["Te", "2e", 0.0079, 0.5026, 0.2035], ["Te", "2e", 0.206, 0.9989, 0.5015], ["S", "1d", 0.5, 0.5106, 0.5]], "relaxed_in": "r²SCAN", "starting_structure": "a calculated one from the Materials Project"}, "values": {"sites": {"Ba": {"Vzz_1e21_V_per_m2": 1.05, "asymmetry": 0.61, "isotope": "137Ba", "quadrupole_coupling_size_MHz": 5.99, "highest_NQR_line_MHz": 3.18}, "Cu1": {"Vzz_1e21_V_per_m2": 1.62, "asymmetry": 0.31, "Vzz_axis": "towards a neighbouring Te", "isotope": "63Cu", "quadrupole_coupling_size_MHz": 8.61, "highest_NQR_line_MHz": 4.37}, "Cu2": {"Vzz_1e21_V_per_m2": -3.42, "asymmetry": 0.29, "Vzz_axis": "towards a neighbouring S", "isotope": "63Cu", "quadrupole_coupling_size_MHz": 18.2, "highest_NQR_line_MHz": 9.23}, "Cu3": {"Vzz_1e21_V_per_m2": -2.5, "asymmetry": 0.46, "Vzz_axis": "towards a neighbouring S", "isotope": "63Cu", "quadrupole_coupling_size_MHz": 13.3, "highest_NQR_line_MHz": 6.88}, "Te1": {"Vzz_1e21_V_per_m2": 50.2, "asymmetry": 0.5}, "Te2": {"Vzz_1e21_V_per_m2": 71.2, "asymmetry": 0.58}, "Te3": {"Vzz_1e21_V_per_m2": 58.0, "asymmetry": 0.39}, "Te4": {"Vzz_1e21_V_per_m2": 58.5, "asymmetry": 0.37}, "S": {"Vzz_1e21_V_per_m2": -4.19, "asymmetry": 0.97, "isotope": "33S", "quadrupole_coupling_size_MHz": 7.02, "highest_NQR_line_MHz": 4.02}}}, "ground_state": {"method": "r²SCAN", "program": "dft", "energy_above_hull_meV_per_atom": 21, "magnetic_order": "none"}, "notes_on_the_results": {"notes": ["By Löwdin's projections, Cu1's d orbitals hold 9.81 electrons, and dxy + dx²−y² − (dxz + dyz)/2 − dz² is −0.01, with z along the axis of Vzz; Cu2's d orbitals hold 9.80 electrons, and dxy + dx²−y² − (dxz + dyz)/2 − dz² is +0.03, with z along the axis of Vzz; Cu3's d orbitals hold 9.81 electrons, and dxy + dx²−y² − (dxz + dyz)/2 − dz² is +0.01, with z along the axis of Vzz. These counts move charge from anions to cations, so they compare only between sites with like neighbours, and to about 0.03 electron. A positive imbalance makes Vzz more positive, but uneven p orbitals, which aren't counted, often outweigh it.", "At Ba, Te1, Te2, Te3, Te4 and S, a coarser mesh of k-points may change the gradient by up to a quarter, or by 0.04 × 10²¹ V/m² where it is small.", "Where the asymmetry is near 1, Vzz's sign and axis say little."]}, "run_times": {"this_property": ["r²SCAN single point with electric field gradients, 2 runs (14 atoms): 45 s (250 k-points) and 82 s (588 k-points) on 16 vCPUs (AMD EPYC).", "r²SCAN single point (14 atoms, 250 k-points): 80 s on 16 vCPUs (Intel Xeon).", "Together these used 55 vCPU-minutes."]}}